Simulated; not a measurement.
{"formula": "Y2Zr3Rh4", "space_group": "P2_1/c", "property": "orbital make-up of the electronic states", "method": {"name": "r²SCAN, with Löwdin's projections of the states", "program": "our DFT code", "known_error": "In our tests on 61 crystals, our DFT code and VASP agreed within 0.05 eV on a centre and 1 point on a share nine times in ten, but another choice of orbitals often changes a share by 10 to 60% of itself, and typically moves a centre by 0.1 eV, or by 0.3 for an early metal's d and 0.7 for a metal's p."}, "notes": ["Our DFT code projects the states on free atoms' orbitals, made orthogonal by Löwdin's method, and our own script averages over energy, so counts and shares are approximate.", "A shell's centre is the mean energy of the middle 80% of its filled states, over all its element's atoms, and its marks are the means around their 10% and 90% points. Its count includes its share of the bonds, so a formally empty shell has one too.", "Energies are from the Fermi level, and states are counted down to −12 eV, or −17 for Y 4d and Zr 4d. A shell may have gaps between its marks, so its centre is a mean and needn't be a level. Weight in a distant band can pull a mark far out, and the centre too.", "Densities of states are of both spins, and are converged to about 5%, except beside narrow peaks and in dips. Those at the Fermi level are averaged over about 0.1 eV, so beside a steep edge they take in its tail.", "The rest of the states lies in shells that aren't named, such as most elements' outer s, or in no orbital, as between the atoms. Most metals' empty p shells aren't projected on, so their neighbours' counts and shares take in part of that weight.", "The d shell of Y is wide enough to take in part of the neighbours' states, so its weight in the filled states and at the Fermi level can be too high."], "structure": {"cell": {"a": 7.085, "b": 7.159, "c": 7.685, "beta": 110.25}, "sites": [["Y", "4e", 0.3052, 0.1735, 0.4167], ["Zr", "2a", 0, 0, 0], ["Zr", "4e", 0.2518, 0.6567, 0.2478], ["Rh", "4e", 0.009, 0.6444, 0.8814], ["Rh", "4e", 0.4035, 0.5491, 0.6301]], "relaxed_in": "r²SCAN", "starting_structure": "a calculated one from the Alexandria database"}, "values": {"filled_shells": {"Y 4d": {"electrons_per_atom": 1.9, "centre_eV": -2.33, "lower_mark_eV": -4.0, "upper_mark_eV": -0.4}, "Zr 4d": {"electrons_per_atom": 2.9, "centre_eV": -2.5, "lower_mark_eV": -4.1, "upper_mark_eV": -0.4}, "Rh 4d": {"electrons_per_atom": 8.4, "centre_eV": -2.82, "lower_mark_eV": -4.0, "upper_mark_eV": -1.6}}, "states_at_the_fermi_level_per_eV_per_atom": 0.54, "mean_states_per_eV_per_atom_in_ranges_from_the_fermi_level": {"−1.5 to 0 eV": 0.56, "−0.3 to 0 eV": 0.58, "0 to 0.3 eV": 0.61, "0 to 1.5 eV": 0.97}, "shares_at_the_fermi_level_percent": {"Zr 4d": 44, "Y 4d": 20, "Rh 4d": 17, "the rest": 19}, "states_at_the_fermi_level_per_eV_per_atom_of_its_element": {"Y 4d": 0.49, "Zr 4d": 0.71, "Rh 4d": 0.2}}, "ground_state": {"method": "r²SCAN", "program": "our DFT code", "energy_above_hull_meV_per_atom": 15, "magnetic_order": "none"}, "notes_on_the_results": {"notes": ["Within 1.5 eV of the Fermi level the density of states, per eV and atom and averaged over about 0.1 eV, is highest (1.30) at +1.20 eV. Within 1.5 eV of the Fermi level it is lowest (0.40) at −0.80 eV."]}, "run_times": {"this_property": ["Our DFT code, r²SCAN single point with density of states (18 atoms, 150 k-points, 810-point k-mesh for the density of states): 2.7 min on 16 vCPUs (Intel Xeon)."]}}